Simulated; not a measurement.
{"material": "amorphous SiO₂ on monolayer MoS₂", "family": "amorphous insulators on monolayer channels", "design": {"channel": "MoS2", "host": "Si", "guest": null, "share": 0.4, "nitrogen": 0}, "what": "one periodic stack of amorphous SiO₂ and monolayer MoS₂, with two interfaces", "formula": "Mo12H8O88S24Si42", "method": "A stack is periodic, with one perfect trigonal prismatic sheet of 12 formula units between the two faces of a film of the insulator. The film was melted and quenched alone by the learned potential PET-MAD, with every mass set to 25 u, and four hydrogens on each face, which extra anions balance (two H₂O in an oxide). Restraints kept it within 21 Å, the anions apart, and each hydrogen on an anion near its face. That potential, with D3's dispersion, laid the sheet on the film and set the stack's height. Then r²SCAN+rVV10 relaxed its atoms for up to about eight steps at Γ, and r²SCAN at one other k-point lined up the sheet and the film's middle by the potentials at their atoms. The insulator's edges are medians over 6 cells of the glass alone, which PET-MAD quenched and r²SCAN relaxed. They are from PBE0 with 1/ε∞ of exact exchange, in one snapshot of PET-MAD's zero-point and 300 K vibrations. The sheet is cut from the 2H crystal, as r²SCAN+rVV10 relaxes that. Its edges are the free sheet's in HSE06, each moved as spin–orbit coupling moves r²SCAN's. The code is our DFT code, but for the crystal, the spin–orbit shifts and the glass's ε∞, which are VASP's.", "check_against_measurements": {"summary": "This method failed its check, against 20 barriers for holes by photoemission on MoS₂ and WS₂ of one or more layers. A change of insulator was 1.31 eV off (root mean square), where 0.5 was allowed and predicting no change gives 1.28. The values were 1.0 eV off, and the worst, one each of TiO₂ and ZnO, 2.5 eV. Three changes of channel on silica were 0.95 eV off, against 0.57. Six conduction edges by internal photoemission were from 0.4 eV too low to 1.4 eV too high. These figures are from before hydrogen was tethered to the anions in the melt. The channel's gap, which the barrier for electrons subtracts, is unchecked, as are the density, the permittivity and the bonds.", "properties": {}}, "caveats": ["The barriers rest on the dipoles of the film's faces, which the potential and the assumed amount of hydrogen set, and the standard errors leave that out. The potential feels no long-range field, and nothing keeps a film unpolarised. So a stack's barriers are for the film's middle, between faces whose own can differ by 2 eV. An insulator that is grown on a sheet may meet it quite differently, and its screening of the sheet's gap isn't included.", "A stack has a gap if r²SCAN gives it over 0.3 eV at its one k-point. The others are averaged in, and the mean is unsound if they are the majority.", "By our own rule, a cell is partly crystallised if its cations' strongest Bragg peak is over half a perfect crystal's. Glassy ones have 0.15 to 0.4 of it, and some lie between.", "The hybrid's gaps of these glasses can miss those of real films by about 2 eV either way. Silica's is 9.9 eV against a measured 8.9 (Afanas'ev and Stesmans, 2000).", "The quick quench leaves defects in some films, such as molecules of water, or silicon with under four anions."], "against_photoemission": "In this design's mean, the insulator's conduction edge over the channel's valence edge is 1.62 eV above one group's measured value. In this design's estimate for four sheets, against channels of more than one layer, the insulator's conduction edge over the channel's valence edge is 1.18 eV above one group's measured value.", "this_stack": {"electron_barrier_ev": null, "hole_barrier_ev": 5.156, "r2scan_gap_at_one_k_point_ev": 2.134}, "mean_of_all_stacks": {"electron_barrier_ev": null, "hole_barrier_ev": 4.207, "percent_with_a_gap": 75.0}, "partly_crystallised": false, "strongest_bragg_peak_of_the_cations": 0.204, "closest_pair_across_without_hydrogen": {"atoms": "S–O", "angstrom": 3.03}, "hydrogens_on_no_anion": 0, "quench_ps": 13.8, "structure_from_learned_potential": {"lattice_angstrom": [[11.0, 0.0, 0.0], [-5.5, 9.526, 0.0], [0.0, 0.0, 27.282]], "sites_fractional": [["Mo", 0.1631, 0.6811, 0.0559], ["S", 0.8292, 0.3473, 0.9995], ["S", 0.829, 0.3479, 0.1134], ["Mo", 0.3297, 0.0146, 0.0563], ["S", 0.9954, 0.6817, 0.9995], ["S", 0.9961, 0.6812, 0.1131], ["Mo", 0.1635, 0.1812, 0.0568], ["S", 0.8289, 0.8483, 0.9998], ["S", 0.8292, 0.8484, 0.1136], ["Mo", 0.3295, 0.5143, 0.0569], ["S", 0.9969, 0.181, 0.9997], ["S", 0.9969, 0.1819, 0.1137], ["Mo", 0.4966, 0.849, 0.0563], ["S", 0.1639, 0.5138, 0.9995], ["S", 0.1622, 0.5156, 0.1132], ["Mo", 0.4956, 0.3468, 0.0566], ["S", 0.1632, 0.0151, 0.9995], ["S", 0.1636, 0.0149, 0.1136], ["Mo", 0.6621, 0.6814, 0.0567], ["S", 0.3295, 0.3476, 0.9999], ["S", 0.3302, 0.3478, 0.1138], ["Mo", 0.8297, 0.0151, 0.0567], ["S", 0.4956, 0.6821, 0.9999], ["S", 0.4957, 0.683, 0.1132], ["Mo", 0.6623, 0.1806, 0.0565], ["S", 0.3301, 0.8483, 0.9992], ["S", 0.3293, 0.8479, 0.1132], ["Mo", 0.8286, 0.5139, 0.0564], ["S", 0.4961, 0.1808, 0.9995], ["S", 0.496, 0.1807, 0.1135], ["Mo", 0.9962, 0.8488, 0.0565], ["S", 0.6617, 0.5141, 0.9998], ["S", 0.6622, 0.5144, 0.1134], ["Mo", 0.9964, 0.3478, 0.0564], ["S", 0.6638, 0.0151, 0.9994], ["S", 0.6632, 0.0152, 0.1136], ["O", 0.9975, 0.1874, 0.5815], ["Si", 0.2572, 0.2109, 0.8347], ["Si", 0.9669, 0.4729, 0.4452], ["O", 0.6754, 0.2206, 0.5611], ["Si", 0.251, 0.3864, 0.2546], ["Si", 0.2459, 0.6285, 0.5681], ["Si", 0.5883, 0.3785, 0.4086], ["Si", 0.5874, 0.8776, 0.7796], ["Si", 0.9691, 0.1499, 0.3025], ["Si", 0.3927, 0.5, 0.8632], ["O", 0.8649, 0.5811, 0.6403], ["O", 0.3426, 0.8598, 0.478], ["O", 0.6613, 0.2948, 0.386], ["O", 0.403, 0.0089, 0.3999], ["O", 0.1628, 0.2525, 0.802], ["O", 0.8451, 0.1024, 0.2625], ["O", 0.7644, 0.6411, 0.7171], ["O", 0.4314, 0.1938, 0.6232], ["Si", 0.3423, 0.4743, 0.5061], ["O", 0.3292, 0.2572, 0.7028], ["O", 0.5973, 0.4655, 0.6497], ["O", 0.7343, 0.9471, 0.748], ["O", 0.3686, 0.2033, 0.7981], ["O", 0.803, 0.4255, 0.2987], ["Si", 0.4169, 0.9639, 0.7301], ["O", 0.41, 0.6675, 0.3805], ["O", 0.0133, 0.8251, 0.6781], ["O", 0.1763, 0.9596, 0.3459], ["O", 0.2297, 0.7554, 0.3641], ["O", 0.1678, 0.4892, 0.3422], ["O", 0.6992, 0.5245, 0.376], ["O", 0.6474, 0.6436, 0.3019], ["O", 0.9196, 0.9881, 0.813], ["O", 0.1653, 0.6806, 0.814], ["Si", 0.4779, 0.8768, 0.2888], ["Si", 0.476, 0.9736, 0.4458], ["Si", 0.018, 0.9255, 0.358], ["O", 0.1695, 0.7135, 0.549], ["O", 0.6188, 0.8543, 0.8357], ["O", 0.6989, 0.4817, 0.5594], ["O", 0.0527, 0.3913, 0.4314], ["O", 0.254, 0.8652, 0.7439], ["Si", 0.7332, 0.2154, 0.5057], ["O", 0.3288, 0.3327, 0.8763], ["Si", 0.3012, 0.9248, 0.3539], ["Si", 0.1775, 0.7744, 0.494], ["O", 0.1224, 0.25, 0.2772], ["O", 0.0572, 0.5631, 0.8992], ["O", 0.1574, 0.0645, 0.641], ["O", 0.95, 0.2132, 0.7557], ["O", 0.9296, 0.8295, 0.8846], ["O", 0.5384, 0.6217, 0.2145], ["O", 0.3548, 0.7095, 0.2905], ["Si", 0.9113, 0.665, 0.693], ["O", 0.3978, 0.9619, 0.305], ["Si", 0.9011, 0.0457, 0.7594], ["O", 0.5674, 0.9022, 0.428], ["O", 0.8329, 0.1473, 0.5054], ["Si", 0.4301, 0.2417, 0.7432], ["O", 0.2476, 0.4648, 0.2091], ["Si", 0.5646, 0.8072, 0.3827], ["O", 0.8359, 0.3725, 0.4815], ["O", 0.6284, 0.4457, 0.2402], ["O", 0.6181, 0.8828, 0.6216], ["Si", 0.303, 0.2125, 0.6452], ["O", 0.0016, 0.6354, 0.734], ["O", 0.0094, 0.03, 0.7239], ["O", 0.8752, 0.9485, 0.6441], ["Si", 0.1509, 0.3272, 0.5824], ["O", 0.4344, 0.515, 0.8056], ["O", 0.3463, 0.4391, 0.449], ["O", 0.5895, 0.1161, 0.474], ["O", 0.2073, 0.3361, 0.527], ["O", 0.59, 0.8941, 0.3318], ["Si", 0.0129, 0.9254, 0.8374], ["O", 0.4835, 0.4916, 0.5308], ["Si", 0.5644, 0.405, 0.5229], ["O", 0.2812, 0.5559, 0.8697], ["Si", 0.5076, 0.159, 0.5777], ["O", 0.7958, 0.929, 0.5533], ["Si", 0.4711, 0.8819, 0.6236], ["O", 0.3278, 0.6088, 0.5206], ["Si", 0.084, 0.352, 0.3775], ["O", 0.4849, 0.5552, 0.7116], ["O", 0.4587, 0.9933, 0.5863], ["O", 0.1587, 0.0565, 0.8579], ["O", 0.0099, 0.9525, 0.4156], ["O", 0.1237, 0.8877, 0.4896], ["O", 0.1737, 0.2727, 0.3836], ["O", 0.9006, 0.763, 0.3468], ["O", 0.2656, 0.3224, 0.6185], ["O", 0.72, 0.7037, 0.6045], ["O", 0.9196, 0.4967, 0.3914], ["O", 0.0429, 0.8326, 0.7984], ["O", 0.4538, 0.7319, 0.7599], ["O", 0.4671, 0.2373, 0.5341], ["Si", 0.7476, 0.8617, 0.6068], ["O", 0.5766, 0.3889, 0.744], ["Si", 0.0949, 0.3393, 0.7792], ["O", 0.0166, 0.0559, 0.5019], ["Si", 0.2958, 0.2922, 0.4203], ["Si", 0.7887, 0.4247, 0.3543], ["Si", 0.1159, 0.7519, 0.7725], ["O", 0.2468, 0.1524, 0.4527], ["O", 0.5506, 0.9297, 0.2364], ["O", 0.3962, 0.4252, 0.2808], ["Si", 0.2857, 0.6522, 0.3444], ["O", 0.9726, 0.0157, 0.3238], ["Si", 0.5572, 0.533, 0.2581], ["O", 0.9488, 0.2404, 0.3461], ["Si", 0.393, 0.5653, 0.7555], ["Si", 0.1391, 0.5546, 0.8512], ["O", 0.6094, 0.418, 0.4655], ["Si", 0.7324, 0.6784, 0.3519], ["Si", 0.9129, 0.0825, 0.5356], ["O", 0.2223, 0.4691, 0.7476], ["O", 0.5315, 0.5878, 0.8966], ["O", 0.449, 0.9122, 0.6792], ["O", 0.0726, 0.6305, 0.4643], ["Si", 0.6054, 0.5139, 0.7065], ["O", 0.0462, 0.4092, 0.8213], ["Si", 0.0144, 0.9695, 0.6708], ["O", 0.4318, 0.3171, 0.3894], ["O", 0.6806, 0.7582, 0.3891], ["O", 0.1454, 0.4717, 0.5908], ["O", 0.5226, 0.9798, 0.7741], ["Si", 0.7239, 0.5598, 0.6119], ["O", 0.4544, 0.1221, 0.7211], ["O", 0.3531, 0.7235, 0.61], ["Si", 0.0999, 0.0097, 0.4657], ["H", 0.6422, 0.9388, 0.233], ["H", 0.697, 0.4346, 0.2615], ["H", 0.8153, 0.1702, 0.2568], ["H", 0.4399, 0.5912, 0.207], ["H", 0.5456, 0.5346, 0.9217], ["H", 0.7167, 0.9021, 0.8447], ["H", 0.8298, 0.7672, 0.882], ["H", 0.0174, 0.6235, 0.8972]]}, "structure_after_r2scan": {"lattice_angstrom": [[11.0, 0.0, 0.0], [-5.5, 9.526, 0.0], [0.0, 0.0, 27.282]], "sites_fractional": [["Mo", 0.158, 0.7151, 0.0577], ["S", 0.825, 0.3816, 0.0005], ["S", 0.8246, 0.3822, 0.1152], ["Mo", 0.3242, 0.0486, 0.0576], ["S", 0.9915, 0.7149, 0.0004], ["S", 0.9911, 0.715, 0.1149], ["Mo", 0.1578, 0.215, 0.0578], ["S", 0.824, 0.8819, 0.0004], ["S", 0.8242, 0.8817, 0.1151], ["Mo", 0.3244, 0.5486, 0.0584], ["S", 0.9914, 0.2155, 0.0006], ["S", 0.9914, 0.2152, 0.1152], ["Mo", 0.491, 0.8826, 0.0577], ["S", 0.1591, 0.5482, 0.001], ["S", 0.1575, 0.5491, 0.1153], ["Mo", 0.4911, 0.3814, 0.0577], ["S", 0.1574, 0.0485, 0.0004], ["S", 0.1574, 0.048, 0.115], ["Mo", 0.6574, 0.7156, 0.0578], ["S", 0.3242, 0.3823, 0.0009], ["S", 0.3253, 0.381, 0.115], ["Mo", 0.8246, 0.0486, 0.0577], ["S", 0.4902, 0.7156, 0.0008], ["S", 0.4911, 0.7167, 0.1148], ["Mo", 0.6581, 0.2155, 0.0578], ["S", 0.3244, 0.882, 0.0003], ["S", 0.3243, 0.8821, 0.115], ["Mo", 0.8248, 0.5483, 0.0576], ["S", 0.4912, 0.215, 0.0004], ["S", 0.491, 0.2151, 0.115], ["Mo", 0.9908, 0.8816, 0.0576], ["S", 0.6578, 0.5486, 0.0007], ["S", 0.658, 0.5487, 0.1147], ["Mo", 0.9915, 0.3821, 0.0579], ["S", 0.6581, 0.0489, 0.0005], ["S", 0.6582, 0.049, 0.115], ["O", 0.9988, 0.1787, 0.5804], ["Si", 0.2602, 0.203, 0.836], ["Si", 0.9675, 0.4628, 0.4444], ["O", 0.6758, 0.2126, 0.5607], ["Si", 0.2513, 0.3855, 0.2528], ["Si", 0.2458, 0.6199, 0.5677], ["Si", 0.5906, 0.3724, 0.4084], ["Si", 0.5887, 0.8667, 0.7801], ["Si", 0.9723, 0.1426, 0.3003], ["Si", 0.3916, 0.4915, 0.8647], ["O", 0.8644, 0.5662, 0.6408], ["O", 0.3432, 0.8511, 0.4775], ["O", 0.6633, 0.2893, 0.3851], ["O", 0.4051, 0.0021, 0.3994], ["O", 0.1633, 0.2425, 0.8038], ["O", 0.8471, 0.0822, 0.2613], ["O", 0.7653, 0.6304, 0.7169], ["O", 0.4308, 0.184, 0.6228], ["Si", 0.3445, 0.4665, 0.506], ["O", 0.3296, 0.2477, 0.7029], ["O", 0.5967, 0.4559, 0.6495], ["O", 0.7362, 0.9332, 0.7487], ["O", 0.3702, 0.1959, 0.7983], ["O", 0.8013, 0.4274, 0.2978], ["Si", 0.4207, 0.9534, 0.7291], ["O", 0.4138, 0.6582, 0.381], ["O", 0.0115, 0.8126, 0.6761], ["O", 0.1796, 0.9497, 0.3447], ["O", 0.235, 0.7481, 0.3646], ["O", 0.1694, 0.4812, 0.343], ["O", 0.7029, 0.5209, 0.3775], ["O", 0.6439, 0.6364, 0.3039], ["O", 0.923, 0.975, 0.8135], ["O", 0.1695, 0.6702, 0.8131], ["Si", 0.4798, 0.8657, 0.2882], ["Si", 0.4767, 0.9655, 0.4453], ["Si", 0.0225, 0.9187, 0.3564], ["O", 0.1689, 0.7041, 0.5481], ["O", 0.6154, 0.8444, 0.8365], ["O", 0.7, 0.4713, 0.5595], ["O", 0.0507, 0.3788, 0.4307], ["O", 0.2578, 0.8477, 0.7408], ["Si", 0.7333, 0.2058, 0.5054], ["O", 0.3317, 0.3247, 0.8774], ["Si", 0.3051, 0.9165, 0.353], ["Si", 0.1779, 0.7654, 0.493], ["O", 0.1243, 0.2468, 0.275], ["O", 0.0396, 0.5431, 0.8955], ["O", 0.157, 0.0546, 0.6409], ["O", 0.9516, 0.1996, 0.7559], ["O", 0.9407, 0.8173, 0.8843], ["O", 0.5397, 0.6376, 0.2183], ["O", 0.3576, 0.6989, 0.2913], ["Si", 0.9121, 0.6536, 0.6929], ["O", 0.4024, 0.9534, 0.3045], ["Si", 0.903, 0.0322, 0.7604], ["O", 0.5688, 0.8947, 0.4281], ["O", 0.8302, 0.1346, 0.5055], ["Si", 0.4299, 0.231, 0.7433], ["O", 0.2461, 0.4724, 0.2103], ["Si", 0.5674, 0.7999, 0.3828], ["O", 0.8372, 0.3627, 0.4811], ["O", 0.6348, 0.4577, 0.2364], ["O", 0.6183, 0.8703, 0.6174], ["Si", 0.3026, 0.2026, 0.6455], ["O", 0.003, 0.6256, 0.7337], ["O", 0.0105, 0.0167, 0.7241], ["O", 0.8747, 0.9398, 0.6443], ["Si", 0.1521, 0.3186, 0.5822], ["O", 0.4355, 0.5061, 0.807], ["O", 0.3477, 0.431, 0.449], ["O", 0.5892, 0.1081, 0.4738], ["O", 0.2106, 0.3281, 0.5272], ["O", 0.5916, 0.8853, 0.3318], ["Si", 0.0198, 0.9156, 0.8375], ["O", 0.4861, 0.4845, 0.5307], ["Si", 0.5657, 0.3966, 0.5229], ["O", 0.2758, 0.5423, 0.8693], ["Si", 0.508, 0.1502, 0.5774], ["O", 0.8048, 0.9179, 0.5524], ["Si", 0.4738, 0.8735, 0.6223], ["O", 0.3289, 0.6005, 0.5206], ["Si", 0.0842, 0.3415, 0.3767], ["O", 0.4856, 0.5437, 0.7127], ["O", 0.46, 0.9847, 0.5854], ["O", 0.1636, 0.0476, 0.8585], ["O", 0.0142, 0.9451, 0.4142], ["O", 0.1243, 0.8791, 0.4886], ["O", 0.1755, 0.264, 0.3832], ["O", 0.9022, 0.7568, 0.3454], ["O", 0.2653, 0.3129, 0.6188], ["O", 0.7245, 0.6939, 0.6046], ["O", 0.921, 0.4877, 0.3906], ["O", 0.054, 0.8293, 0.7967], ["O", 0.4547, 0.7215, 0.7601], ["O", 0.4672, 0.2289, 0.534], ["Si", 0.751, 0.8515, 0.6058], ["O", 0.5783, 0.3766, 0.7431], ["Si", 0.0949, 0.3273, 0.7799], ["O", 0.0206, 0.052, 0.4997], ["Si", 0.2983, 0.285, 0.4197], ["Si", 0.7899, 0.4204, 0.3535], ["Si", 0.1206, 0.7417, 0.7718], ["O", 0.2514, 0.1447, 0.4518], ["O", 0.5495, 0.9173, 0.2354], ["O", 0.3974, 0.4215, 0.2778], ["Si", 0.2891, 0.6434, 0.345], ["O", 0.9827, 0.0129, 0.3226], ["Si", 0.558, 0.5368, 0.2572], ["O", 0.9503, 0.2315, 0.3445], ["Si", 0.3936, 0.5544, 0.7567], ["Si", 0.1343, 0.5419, 0.8507], ["O", 0.6108, 0.409, 0.4655], ["Si", 0.7347, 0.6732, 0.3525], ["Si", 0.9157, 0.0734, 0.5345], ["O", 0.2231, 0.4567, 0.7481], ["O", 0.529, 0.5859, 0.8974], ["O", 0.4616, 0.9092, 0.6781], ["O", 0.0739, 0.6208, 0.4634], ["Si", 0.606, 0.5031, 0.7066], ["O", 0.0422, 0.3971, 0.8205], ["Si", 0.0138, 0.9582, 0.6706], ["O", 0.4349, 0.3124, 0.3887], ["O", 0.6856, 0.7541, 0.3902], ["O", 0.1456, 0.4628, 0.5903], ["O", 0.5263, 0.9708, 0.7731], ["Si", 0.7251, 0.5487, 0.6122], ["O", 0.4502, 0.1092, 0.721], ["O", 0.3513, 0.7159, 0.6099], ["Si", 0.1032, 0.0026, 0.4643], ["H", 0.5953, 0.8696, 0.2216], ["H", 0.6995, 0.4421, 0.2578], ["H", 0.8017, 0.1337, 0.2515], ["H", 0.4418, 0.6019, 0.2082], ["H", 0.5473, 0.5431, 0.9252], ["H", 0.7104, 0.8874, 0.8484], ["H", 0.8434, 0.746, 0.8823], ["H", 0.0484, 0.6296, 0.9072]]}, "definitions": "The barrier for holes is the channel's valence edge less the insulator's, and that for electrons is the insulator's conduction edge less the channel's. By our own rule, the glass's valence edge passes over one filled level for every 20 anions, which in oxides usually puts it 0.2 to 0.7 eV under the highest, and with nitrogen can put it further. Its conduction edge passes over up to as many empty levels that are spread over fewer than ten atoms.", "notes_on_the_results": {"why_null": "The main method's barriers for electrons are left null, as their mean misses the measurements on this pair by over 1 eV. So are any other method's that miss by as much, and any estimate that is made from them. Those for holes share the same line-up and weren't compared, so they're doubtful too."}, "run_times": ["r²SCAN and HSE06 on the channel in our DFT code, 2 runs (3 to 12 atoms): 8 to 30 s each on 16 vCPUs (AMD EPYC, Intel Xeon).", "melt, quench and vibrations of the glass with PET-MAD, 6 runs (117 atoms): 2,438 to 2,602 s each on 4 vCPUs (AMD EPYC).", "r²SCAN relaxation of the glass in our DFT code, 6 runs (117 atoms): 114 to 294 s each on 16 vCPUs (AMD EPYC, Intel Xeon).", "levels of the glass in our DFT code, once with HSE06 and twice with dielectric-dependent PBE0, 6 runs (117 atoms): 205 to 374 s each on 16 vCPUs (AMD EPYC, Intel Xeon).", "melt and quench of the film with PET-MAD, 16 runs (138 atoms): 1,742 to 2,291 s each on 4 vCPUs (AMD EPYC).", "relaxation of the sheet on the film with PET-MAD and D3, 16 runs (174 atoms): 276 to 835 s each on 4 vCPUs (AMD EPYC).", "r²SCAN+rVV10 relaxation of the stack in our DFT code, 16 runs (174 atoms): 51 to 294 s each on 16 vCPUs (AMD EPYC, Intel Xeon)."]}